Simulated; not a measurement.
{"formula": "BiNiPtO6", "space_group": "P4_2nm", "property": "effective masses", "method": {"name": "r²SCAN+U without spin–orbit coupling or phonons, as the bare bands' conductivity masses, averaged over each edge's carriers at 300 K", "program": "The DFT code and BoltzTraP2 26.3.1", "known_error": "Our tests don't cover masses that fail their checks, or that are from a gap under 0.1 eV."}, "notes": ["Values are capped at 50 mₑ. A heavier mass is only rough, and the interpolation's noise can make it far too light.", "These masses can depend strongly on the U, and with the same U two codes differed by a quarter in one of our tests. Real carriers in such a crystal may hop as small polarons, which are left out.", "The remaining notes are on the crystal's structure and ground state.", "In our tests on oxides of divalent Mn or Ni, the gap in r²SCAN with a U was mostly too narrow, by up to 1.8 eV.", "r²SCAN+U can choose the wrong magnetic order, or give one to a crystal that really has none."], "caution": "Some of these results are doubtful; see the notes after them.", "structure": {"cell": {"a": 4.673, "c": 9.587}, "sites": [["Bi", "2a", 0, 0, 0], ["Ni", "2a", 0, 0, 0.3327], ["Pt", "2a", 0, 0, 0.6681], ["O", "4c", 0.182, 0.182, 0.5031], ["O", "4c", 0.195, 0.195, 0.8241], ["O", "4c", 0.2052, 0.2052, 0.1737]], "relaxed_in": "r²SCAN+U (U = 2.4 eV on Ni)", "starting_structure": "a calculated one from the Alexandria database"}, "values": {"electron_mass_mₑ": null, "hole_mass_mₑ": null}, "ground_state": {"method": "r²SCAN+U", "program": "dft", "energy_above_hull_meV_per_atom": 62, "magnetic_order": "antiferromagnetic"}, "notes_on_the_results": {"notes": ["Carrier masses, by BoltzTraP2 on the DFT code's bands in r²SCAN+U without spin–orbit coupling, whose gap is 0.06 eV. They are averaged over the carriers in all of a band edge's valleys at 300 K, with one relaxation time. The figures in these notes are only a guide, and aren't given as values.", "Electrons: 3.88 mₑ in the ab plane and 64 along c, with a harmonic mean of 5.65. Their density-of-states mass, with all bands and valleys, is 9.61 mₑ. At the edge's own wavevector, the next band of its spin lies 0.03 eV higher. Among the states within 0.1 eV of the edge, that vertical distance falls to zero.", "Holes: 1.86 mₑ in the ab plane and 3.62 along c, with a harmonic mean of 2.22. Their density-of-states mass, with all bands and valleys, is 3.61 mₑ. Two bands of one spin meet at the edge, to within 5 meV.", "The magnetic cell is twice as large as the crystal's primitive cell. That folds the bands, so the next band can be the same one, brought from another wavevector.", "With a gap under 0.1 eV the masses are unsure, since a slight error in the levels could close it, or change a light mass greatly.", "The remaining notes are on the crystal's structure and ground state.", "The ground state's band edges weren't searched for again with spin–orbit coupling, so its gap with that may be too wide."]}, "run_times": {"this_property": ["r²SCAN+U single point with band energies, 9 runs (36 atoms, 243 k-points, spin-polarised): from 49 s (bands at 20 k-points) to 4.0 min (bands at 160 k-points) on 16 vCPUs (AMD EPYC), summing to 21 min.", "BoltzTraP2, band interpolation and Boltzmann transport (36 atoms, 16 bands, 243 irreducible k-points): 9 s on 4 vCPUs (AMD EPYC).", "Together these used 5.6 vCPU-hours."]}}